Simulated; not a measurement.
{"series": "In through openings in monolayer InSe", "what_changes": "the opening", "about": "These values are gathered from the members' own records, and the series may have further members that aren't given here. A pair of members is compared in the methods that have both. The methods disagree on it if two put it in opposite orders, each by more than any stated margin, and it's otherwise too close to tell if one is within that margin. Signs are counted likewise. A percentage is null where the mean size is within the margin. Agreement between methods doesn't show that they're right.", "quantities": [{"quantity": "the barrier for one neutral atom to pass through, from where it lands on the upper face (0 where it falls into the opening; a low one can hide a deep trap, as it leaves out the energy to get away), in eV", "methods_and_checks": ["Plane-wave PAW DFT in our DFT code, on a neutral, free-standing sheet. r²SCAN+rVV10 (in TaS₂ and NbS₂, rev-vdW-DF2) relaxed the minima and paths, which the learned potential PET-MAD-S 1.6 proposed, and the other functionals are single points at its structures. The barriers are unchecked, as we found no measured one for a metal's passage through a known opening. Against related measurements, mostly on supported sheets or bulk crystals, r²SCAN+rVV10 missed two of our marks. Taking a top under the free atom's energy plus 0.3 eV as passable, it gave 4 of 5 reported outcomes (3 of them inferred with DFT's help), but not the only one that was blocked, Au at bilayer silica. For K on graphene it gave a binding 46% (0.46 eV) stronger, and a height just over 7% lower, than those on graphite, against marks of 25% and 7%. It met our marks on 6 bond lengths in graphene's holes (1.2% off on average; 4 are EXAFS fits of N-doped carbon powders) and on adatoms' sites and magnetism (5 of 6 right, but not Co's site). The search can miss a lower path or minimum. A second one, with other random starts and twice the effort, moved 5 of 58 random cases' barriers by over 0.1 eV: one down by 0.4 eV (53%), and four up by 8 to 14%. Another learned potential led DFT to a barrier over 0.1 eV lower in 2 of 27 (by 4 to 5%), and to such a deeper minimum in 1 of 28 (by 7% of its binding). Cells about twice as large moved 10 barriers by 0.05 eV on average (1.5% of their mean, but 45% of the smallest), and their binding energies by up to 7%, though the cases that depend most on the k-mesh weren't among them. In 4 cases VASP, on the same structures, differed by up to 0.02 eV in the barrier (at most 8%) and up to 0.13 eV in the binding energy (29% of that one)."], "members": [{"member": "no defect", "note": "The finer k-mesh moved r²SCAN+rVV10's binding energy from 1.37 to 1.10 eV, so it probably depends on the cell's size too. On that mesh the guest leaves a band partly filled, which at this coverage costs an energy that a lone atom wouldn't pay. The finer k-mesh moved r²SCAN+rVV10's barrier from 1.84 to 1.59 eV, so it probably depends on the cell's size too. On that mesh the guest leaves a band partly filled, which at this coverage costs an energy that a lone atom wouldn't pay.", "r²SCAN+rVV10": 1.59, "HSE06+rVV10": 1.58, "rev-vdW-DF2": 1.93, "RPBE": 2.01}, {"member": "one Se vacancy in the upper face", "r²SCAN+rVV10": 1.56, "HSE06+rVV10": 1.47, "rev-vdW-DF2": 1.54, "RPBE": 1.83}], "agreement": {"margin": 0.1, "all methods": {"on_each_member's_sign": {"agree": 2, "disagree": 0}, "on_each_pair's_order": {"agree": 0, "disagree": 0, "too_close_to_tell": 1}}, "HSE06+rVV10 against r²SCAN+rVV10": {"on_each_member's_sign": {"agree": 2, "disagree": 0}, "on_each_pair's_order": {"agree": 0, "disagree": 0, "too_close_to_tell": 1}, "mean_difference": -0.05, "mean_absolute_difference_as_percent_of_the_mean_size": 3.2, "mean_absolute_difference_in_changes_between_members_as_percent_of_their_mean_size": null}, "rev-vdW-DF2 against r²SCAN+rVV10": {"on_each_member's_sign": {"agree": 2, "disagree": 0}, "on_each_pair's_order": {"agree": 0, "disagree": 0, "too_close_to_tell": 1}, "mean_difference": 0.16, "mean_absolute_difference_as_percent_of_the_mean_size": 11.4, "mean_absolute_difference_in_changes_between_members_as_percent_of_their_mean_size": null}, "RPBE against r²SCAN+rVV10": {"on_each_member's_sign": {"agree": 2, "disagree": 0}, "on_each_pair's_order": {"agree": 0, "disagree": 0, "too_close_to_tell": 1}, "mean_difference": 0.345, "mean_absolute_difference_as_percent_of_the_mean_size": 21.9, "mean_absolute_difference_in_changes_between_members_as_percent_of_their_mean_size": null}}}, {"quantity": "the atom's binding energy in the deepest minimum that was found at the opening with the sheet's atoms in their places, from the free atom (positive where it binds), in eV", "methods_and_checks": ["Plane-wave PAW DFT in our DFT code, on a neutral, free-standing sheet. r²SCAN+rVV10 (in TaS₂ and NbS₂, rev-vdW-DF2) relaxed the minima and paths, which the learned potential PET-MAD-S 1.6 proposed, and the other functionals are single points at its structures. The barriers are unchecked, as we found no measured one for a metal's passage through a known opening. Against related measurements, mostly on supported sheets or bulk crystals, r²SCAN+rVV10 missed two of our marks. Taking a top under the free atom's energy plus 0.3 eV as passable, it gave 4 of 5 reported outcomes (3 of them inferred with DFT's help), but not the only one that was blocked, Au at bilayer silica. For K on graphene it gave a binding 46% (0.46 eV) stronger, and a height just over 7% lower, than those on graphite, against marks of 25% and 7%. It met our marks on 6 bond lengths in graphene's holes (1.2% off on average; 4 are EXAFS fits of N-doped carbon powders) and on adatoms' sites and magnetism (5 of 6 right, but not Co's site). The search can miss a lower path or minimum. A second one, with other random starts and twice the effort, moved 5 of 58 random cases' barriers by over 0.1 eV: one down by 0.4 eV (53%), and four up by 8 to 14%. Another learned potential led DFT to a barrier over 0.1 eV lower in 2 of 27 (by 4 to 5%), and to such a deeper minimum in 1 of 28 (by 7% of its binding). Cells about twice as large moved 10 barriers by 0.05 eV on average (1.5% of their mean, but 45% of the smallest), and their binding energies by up to 7%, though the cases that depend most on the k-mesh weren't among them. In 4 cases VASP, on the same structures, differed by up to 0.02 eV in the barrier (at most 8%) and up to 0.13 eV in the binding energy (29% of that one)."], "members": [{"member": "no defect", "note": "The finer k-mesh moved r²SCAN+rVV10's binding energy from 1.37 to 1.10 eV, so it probably depends on the cell's size too. On that mesh the guest leaves a band partly filled, which at this coverage costs an energy that a lone atom wouldn't pay. The finer k-mesh moved r²SCAN+rVV10's barrier from 1.84 to 1.59 eV, so it probably depends on the cell's size too. On that mesh the guest leaves a band partly filled, which at this coverage costs an energy that a lone atom wouldn't pay.", "r²SCAN+rVV10": 1.1, "HSE06+rVV10": 1.13, "rev-vdW-DF2": 1.37, "RPBE": 0.75}, {"member": "one Se vacancy in the upper face", "r²SCAN+rVV10": 1.99, "HSE06+rVV10": 2.0, "rev-vdW-DF2": 1.94, "RPBE": 1.43}], "agreement": {"margin": 0.1, "all methods": {"on_each_member's_sign": {"agree": 2, "disagree": 0}, "on_each_pair's_order": {"agree": 1, "disagree": 0}}, "HSE06+rVV10 against r²SCAN+rVV10": {"on_each_member's_sign": {"agree": 2, "disagree": 0}, "on_each_pair's_order": {"agree": 1, "disagree": 0}, "mean_difference": 0.02, "mean_absolute_difference_as_percent_of_the_mean_size": 1.3, "mean_absolute_difference_in_changes_between_members_as_percent_of_their_mean_size": 2.2}, "rev-vdW-DF2 against r²SCAN+rVV10": {"on_each_member's_sign": {"agree": 2, "disagree": 0}, "on_each_pair's_order": {"agree": 1, "disagree": 0}, "mean_difference": 0.11, "mean_absolute_difference_as_percent_of_the_mean_size": 10.4, "mean_absolute_difference_in_changes_between_members_as_percent_of_their_mean_size": 36.0}, "RPBE against r²SCAN+rVV10": {"on_each_member's_sign": {"agree": 2, "disagree": 0}, "on_each_pair's_order": {"agree": 1, "disagree": 0}, "mean_difference": -0.455, "mean_absolute_difference_as_percent_of_the_mean_size": 29.4, "mean_absolute_difference_in_changes_between_members_as_percent_of_their_mean_size": 23.6}}}]}